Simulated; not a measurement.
{"formula": "NbOF3", "space_group": "Cmcm", "property": "point defect", "of": {"defect": "interstitial H"}, "method": {"name": "HSE06 supercell at one k-point, with the atoms held where r²SCAN+rVV10 left them after a search in PBEsol, and corrected for its size", "program": "VASP 6.6.1, with our DFT code for the band gap and the permittivities, and pydefect 0.10.1 for the correction", "known_error": "Hydrogen's levels were 0.09 eV from measured ones on average in eight semiconductors, though in wide gaps it came out deep where a shallow state is also seen."}, "notes": ["Charges from +1 to −1 were calculated, in a supercell of 80 atoms whose images lie 11.1 Å apart. There, at one mean-value k-point, away from Γ, VASP relaxed twelve defect structures with PBEsol, and then, with r²SCAN+rVV10, the best at each charge that the defect held. A relaxation stops, often at its first step in the second functional, once it is predicted to gain under 4 meV more in the first or 8 meV in the second, and that gain is counted. One that runs out of steps may have up to 50 meV left. The size correction (after Kumagai and Oba) uses a static permittivity of 5 to 161 by axis.", "Only its likeliest places were calculated, so a lower one may have been missed.", "The remaining notes are on the crystal's structure and ground state.", "In a wide-gap oxide of Ti, V, Nb, Ta, Mo or W, the gap in r²SCAN+rVV10 is typically 0 to 15% below the measured edge of absorption, by our tests."], "caution": "Some of these results are doubtful; see the notes after them.", "values": {"stable_charges": null, "transition_levels": null}, "structure": {"cell": {"a": 8.184, "b": 5.575, "c": 5.615}, "sites": [["Nb", "4c", 0, 0.2236, 0.25], ["O", "4a", 0, 0, 0], ["F", "4b", 0, 0.5, 0], ["F", "8g", 0.224, 0.2902, 0.25]], "relaxed_in": "r²SCAN+rVV10", "starting_structure": "a calculated one from the Open Quantum Materials Database"}, "ground_state": {"method": "r²SCAN+rVV10", "program": "our DFT code", "energy_above_hull_meV_per_atom": 0, "magnetic_order": "none"}, "notes_on_the_results": {"notes": ["VASP then ran HSE06 on two of the defect's structures and on the perfect cell, with the atoms held. Those are the states that were stable in r²SCAN or might become so, and the hybrid hasn't tested any other charge. The valence-band top is the perfect cell's highest level, moved by r²SCAN's step from its k-point to the true top, and the gap of 4.0 eV is HSE06's by our DFT code.", "Its levels in HSE06 aren't settled, since not every run finished soundly.", "Counting from the valence-band top, the study from r²SCAN+rVV10's energies, in the same gap, has (+1/0) shallow, about 0.011 eV from the conduction-band bottom by a hydrogen-like model.", "These further numbers aren't settled. HSE06 has only a state at a charge of +1, and so no level."]}, "run_times": {"this_property": ["Our DFT code, r²SCAN single point, 2 runs (10 atoms): 5 s (72 k-points) and 8 s (300 k-points) on 4 vCPUs (AMD EPYC).", "Our DFT code, r²SCAN single point with band energies, 2 runs (10 atoms, 72 k-points): 7 s (bands at 4 k-points) and 9 s (bands at 92 k-points) on 4 vCPUs (AMD EPYC).", "Our DFT code, HSE06 single point (10 atoms, 48 k-points): 16 s on 16 vCPUs (AMD EPYC).", "Our DFT code, r²SCAN single point with band energies (10 atoms, 180 k-points, bands at 4 k-points): 6 s on 4 vCPUs (AMD EPYC).", "Our DFT code, r²SCAN DFPT Γ-point phonons, permittivity and Born charges with their ground state (10 atoms, 72 k-points, further k-points of its own for the field's response): 31 s on 16 vCPUs (AMD EPYC).", "pydefect, finite-size charge corrections, 15 runs: 2 to 4 s each on 4 vCPUs, summing to 33 s.", "Its runs, timed or not, include those on the perfect crystal, and the semilocal search for the defect's structures."]}}